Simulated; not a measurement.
{"formula": "Hf2NbC3", "space_group": "P-3m1", "property": "surface energy and work function", "of": {"face": "(1 0 -1 2)", "termination": "Hf2NbC3, with Hf2NbC3 at 2.29 Å beneath it as cut"}, "method": {"name": "r²SCAN on a slab", "program": "dft", "known_error": "In our r²SCAN tests, work functions were 0.2 eV too low on average and up to 0.7 (37 faces of 16 crystals), and five elements' mean surface energies within 21% of measurement; compounds' are untested."}, "notes": ["The surface stress is rough: in our test on one face of a metal, it went from 0.8 to 1.9 N/m with the mesh and the thickness.", "The cut breaks 19.0 Hf–Hf (3.24 to 3.27 Å), 12.7 Hf–C (2.30 to 2.31 Å), 12.7 Hf–Nb (3.23 Å), 6.3 Nb–C (2.26 Å) and 6.3 Nb–Nb (3.24 Å) bonds per nm², for the two new faces together.", "The slab is bare and stoichiometric. A learned potential (PET-OMat) chose its cut and starting positions, from which r²SCAN relaxed it. A reconstruction may have been missed, and no other thickness was tried.", "The values leave out spin–orbit coupling."], "values": {"surface_energy_J_per_m2": 1.69, "work_function_eV": 3.62, "tensile_surface_stress_averaged_over_directions_N_per_m": 3.0, "outer_atoms_move_out_from_slab_middle_A": {"C": 0.0, "Hf": -0.07, "Nb": -0.19}}, "structure": {"cell": {"a": 3.24, "c": 7.945}, "sites": [["Hf", "2d", "1/3", "2/3", 0.3312], ["Nb", "1a", 0, 0, 0], ["C", "1b", 0, 0, 0.5], ["C", "2d", "1/3", "2/3", 0.8394]], "relaxed_in": "r²SCAN", "starting_structure": "a calculated one from the Open Quantum Materials Database", "slab": {"atoms": 30, "thickness_A": 11.5, "surface_cell": {"a": 3.24, "b": 9.73, "gamma": 90.0}}}, "ground_state": {"method": "r²SCAN", "program": "dft", "energy_above_hull_meV_per_atom": 0, "magnetic_order": "none"}, "run_times": {"this_property": ["The learned potential PET-OMat, first guess at the structure, which DFT may not use (6 atoms): 8 s on 4 vCPUs (Intel Xeon).", "The learned potential PET-OMat, screening and relaxations of candidate slabs, 3 runs (at most 112 atoms): from 40 s (1 face) to 2.4 min (14 faces) on 16 vCPUs (AMD EPYC), summing to 3.9 min.", "r²SCAN relaxation in a fixed cell (30 atoms, 48 k-points, cell with vacuum, 6 steps): 1.7 min on 4 vCPUs (Intel Xeon 6975P-C).", "r²SCAN single point (30 atoms, 102 k-points, cell with vacuum): 4 s on one H100 GPU.", "r²SCAN single point (6 atoms, 2,958 k-points): 2.1 min on 4 vCPUs (Intel Xeon).", "r²SCAN relaxation in a fixed cell, 3 runs (cell with vacuum): from 27 s (24 atoms, 84 k-points, 5 steps) to 1.9 min (30 atoms, 60 k-points, 6 steps) on 16 vCPUs (AMD EPYC), summing to 3.9 min.", "r²SCAN single point, 5 runs: from 29 s (24 atoms, 170 k-points, cell with vacuum) to 1.9 min (60 atoms, 63 k-points, cell with vacuum) on 16 vCPUs (AMD EPYC), summing to 5.2 min.", "r²SCAN single point (6 atoms, 2,975 k-points): 74 s on 4 vCPUs (AMD EPYC).", "Together these used 3.8 vCPU-hours and 4 s of an H100.", "These runs were for 4 cuts of its faces together."]}}